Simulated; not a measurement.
{"film": "amorphous In₂O₃", "defect": "one H in an oxygen vacancy", "method": "Plane-wave PAW DFT in VASP 6.6.1, with the potentials In_d, Ga_d_GW, Zn, O and H, at 450 eV, in a periodic amorphous cell of about 72 metal atoms, made self-consistent at the one k-point (¼, ¼, ¼). Each run begins with a rough one in PBEsol, which in a charged cell gives a BRMIX warning, as it starts from neutral atoms. Every run is a single point at a structure that r²SCAN relaxed in our DFT code, in a cell that a learned potential had quenched. A defect's structure is a minimum from a search about one site. It needn't be the lowest there, nor its charge the stable one. The cell has one defect for about 100 O, and a uniform background cancels any charge. Its O are matched to the perfect film's by the least movement, which also names any vacant site, and a distance from the defect is from the nearest of that site and its H. r²SCAN and LAK are meta-GGAs, and HSE06 is a screened hybrid. A quadrupole coupling, as NMR sees it, is C_Q = eQV_zz/h, where V_zz is the largest principal value in size of the electric field gradient at the nucleus, with the atoms at rest and no spin. η is that tensor's asymmetry, from 0 to 1, and near 1 the sign of C_Q means little. Q is 2.85783 for ²H, −25.58 for ¹⁷O, 772 for ¹¹⁵In, 107 for ⁷¹Ga and 122 for ⁶⁷Zn, in mb (Pyykkö, Mol. Phys. 116, 1328, 2018), the last good to 8%. The cores are frozen, so their polarisation is left out. The atoms described are any H, any hydroxyl's O, the nearest metal to any H on metal and, where electrons are trapped, the nearby metal or pair of metals whose spheres gain most s electrons in r²SCAN. Beside an H, those must also match the metals that hold the electrons in our DFT code. If that leaves no O or no metal, the most changed one is added, which is that within 4 Å whose 1s level the defect moves most, up or down. In, Ga and Zn count as bonded to O within 2.65, 2.35 and 2.5 Å, and to H within 2.45, 2.2 and 2.25, and H to O within 1.3.", "film's_making": "The film is modelled by 7 cubic, periodic and stoichiometric cells of 180 atoms, with no surface and no hydrogen of their own. A learned potential cooled each from a melt, at 30 K/ps from 1,900 to 700 K, at no pressure. Most compositions were cooled more slowly, but those like this one then tend to crystallise. 5 more of this film's cells were dropped for beginning to crystallise. r²SCAN relaxed the cells to zero pressure, though a cube keeps a shear stress of about 1 GPa, and aged them: it put a vacancy (neutral, and +2) or a proton at each O, or a hydride beside each metal atom, relaxed, undid that and relaxed again, and kept any form that was over 0.04 eV lower with no O–O or metal–metal bond. A wider search can still find lower ones. A sputtered or ALD film isn't made so, and its structure may differ.", "known_errors": "Against PySCF's r²SCAN with all electrons in 11 small molecules, the gradients at In, Ga and Zn were on average 10 to 12% too small with the usual potentials, and 2 to 4% with semicore ones, which free the next s and p shells. With either they were about 4% too small at O, and 3% too large at H. In four cells of amorphous InGaZnO₄, semicore potentials raised In's by 10%, Ga's by 9% and Zn's by 4%. No value here is corrected for that. In five defects' cells with the usual potentials, a cutoff of 600 eV or four k-points moved an element's in r²SCAN by under 1% on average. No larger cell was tried, and no second code has repeated a film.", "lab_check": "Against seven measured couplings of Zn, Ga and O in crystalline oxides and hydroxides, r²SCAN's median miss was 20%, which misses our bar of 15%, LAK's 20% and HSE06's 18%. r²SCAN's were 20 to 26% too small at three Ga, 43% at the one Zn, and up to 17% too large at three O. With semicore potentials, which we tried afterwards, its median miss was 18%. We found none at In or H, or in a film.", "series": "Quadrupole couplings: single H atoms in oxygen vacancies in amorphous In₂O₃", "cell": {"name": "cell 3, site 165", "atoms_with_no_defect": "In72 O108", "side_Å": 13.46, "film's_density_g/cm³": 6.77}, "charge": "+1", "hydrogen_is": "H on metal", "metals_about_the_vacant_site_in_the_perfect_film": "In3", "atoms_within_4_Å_of_the_defect_or_described_below,_by_their_numbers_in_this_cell,_xyz_in_Å": "the vacant site: 0.01 -0.18 -0.30; H 179: 0.00 0.00 0.00; In 43: 1.09 0.54 1.37; In 71: -1.17 1.83 -0.38; O 158: 2.02 -0.60 -2.12; O 159: 0.13 2.54 1.24; O 150: -0.52 0.44 2.84; O 146: -2.76 0.84 0.70; O 103: 2.63 1.47 0.24; O 138: 0.39 2.62 -1.61; O 131: -2.07 -2.12 0.94; In 57: 0.94 -2.30 -2.43; O 118: -2.29 1.19 -2.23; In 8: -2.45 -0.65 2.38; O 135: 2.36 -0.89 2.40; O 98: 1.92 -3.23 -0.68; O 141: 0.16 -1.04 -4.02; In 33: 1.57 3.48 -0.05; In 70: 3.71 0.27 -1.27; O 89: -0.88 -3.35 -2.31; In 59: -0.72 -3.53 1.58; In 18: -3.85 0.16 -1.06; In 67: -1.62 0.04 -3.89; In 46: 1.73 0.57 -3.80", "about_this_form": ["The film doesn't go back once this defect is undone, so its changes include a lasting rearrangement."], "nuclei": [{"nucleus": "²H of atom 179", "is": "an H on metal", "neighbours_(and_how_many_O_each_metal_has)": "In at 1.83 Å (4 O), In at 2.20 Å (5 O); nearest O at 2.83 and 2.92 Å", "C_Q_MHz": {"r²SCAN": 0.04, "LAK": 0.042, "HSE06": 0.041}, "η": {"r²SCAN": 0.51, "LAK": 0.51, "HSE06": 0.53}}, {"nucleus": "¹⁷O of atom 98", "is": "the most changed O within 4 Å", "neighbours_(and_how_many_O_each_metal_has)": "In at 2.08 Å (5 O), In at 2.09 Å (6 O), In at 2.21 Å (5 O)", "from_the_defect_Å": 3.62, "in_the_perfect_film": "In at 2.08 Å (5 O), In at 2.15 Å (5 O), In at 2.22 Å (5 O)", "moved_from_there_Å": 0.19, "in_the_perfect_film_in_r²SCAN": {"C_Q_MHz": 5.42, "η": 0.47}, "C_Q_MHz": {"r²SCAN": 4.62, "LAK": 4.33, "HSE06": 4.86}, "η": {"r²SCAN": 0.35, "LAK": 0.37, "HSE06": 0.34}}, {"nucleus": "¹¹⁵In of atom 43", "is": "the nearest metal to an H on metal", "neighbours": "O at 2.12, 2.17, 2.19 and 2.22 Å; H at 1.83 Å; nearest metal In at 3.13 Å", "from_the_defect_Å": 1.83, "in_the_perfect_film": "O at 2.09, 2.11, 2.16, 2.19 and 2.19 Å; nearest metal In at 3.11 Å", "moved_from_there_Å": 0.06, "in_the_perfect_film_in_r²SCAN": {"C_Q_MHz": 137, "η": 0.4}, "C_Q_MHz": {"r²SCAN": 150, "LAK": 150, "HSE06": 159}, "η": {"r²SCAN": 0.58, "LAK": 0.57, "HSE06": 0.56}}], "other_atoms_within_4_Å": {"columns": "the atom (and its neighbours), its distance from the defect in Å, C_Q in MHz in the perfect film in r²SCAN, the same here in r²SCAN, LAK and HSE06, and η here in r²SCAN", "rows": ["In 71 (5 O and 1 H, was 6 O) 2.20 -86 -166 -164 -178 0.99", "O 158 (In3) 2.75 3.60 4.27 3.73 4.61 0.58", "O 159 (In4) 2.83 -2.36 -2.05 -2.00 -2.17 0.13", "O 150 (In4) 2.92 -3.05 -3.19 -3.10 -3.28 0.44", "O 146 (In4) 2.97 2.30 2.13 2.03 2.21 0.68", "O 103 (In4) 3.02 2.19 1.78 1.62 1.92 0.81", "O 138 (In3) 3.10 4.24 4.36 4.01 4.60 0.33", "O 131 (In3) 3.10 -5.02 -4.58 -4.35 -4.78 0.85", "In 57 (5 O) 3.15 -255 331 325 347 0.85", "O 118 (In4) 3.29 -2.06 -2.45 -2.26 -2.61 0.44", "In 8 (6 O) 3.48 -140 -149 -146 -159 0.77", "O 135 (In3) 3.48 -4.52 -4.93 -4.66 -5.21 0.69", "O 141 (In4) 3.81 2.75 2.69 2.60 2.76 0.95", "In 33 (6 O) 3.82 -215 -165 -165 -174 0.71", "In 70 (6 O) 3.85 -131 74 73 78 0.42", "O 89 (In3) 3.86 5.06 3.86 3.62 4.03 0.34", "In 59 (5 O) 3.91 -223 -222 -219 -237 0.60", "In 18 (6 O) 3.95 -313 -325 -322 -344 0.40", "In 67 (5 O) 3.95 -184 144 143 153 0.87", "In 46 (5 O) 3.97 299 286 281 302 0.87"]}, "run_times": ["r²SCAN ground state, with core levels and field gradients, in VASP, 2 runs (180 atoms): 461 to 659 s each on 16 vCPUs (AMD EPYC, Intel Xeon).", "LAK ground state, with core levels and field gradients, in VASP (180 atoms): 738 s on 16 vCPUs (Intel Xeon).", "HSE06 ground state, with core levels and field gradients, in VASP (180 atoms): 3,041 s on 16 vCPUs (AMD EPYC)."]}